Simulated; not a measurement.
{"title": "The resistivity that dilute Cu adds to RuSi (CsCl type)", "method": "Plane-wave PAW DFT in our DFT code, at 570 eV with a Fermi–Dirac smearing of 0.1 eV. In a small cell of 64 sites, r²SCAN relaxed each defect from one or more shaken starts with no symmetry, and the lowest end was searched for lower electronic and magnetic states in each functional but LAK, which is run without spin, and only where r²SCAN finds no moment. A moment that gains under 0.01 eV is dropped. That form, and up to two within 0.2 eV of it, were then relaxed with their symmetry held in a large cell of 216 sites at the crystal's own lattice, which chose between them. The resistivity is that of a lone defect in the infinite metal, to all orders in the large cell's self-consistent potential (on 4×4×4 k-points), and is averaged over its equivalent sites and orientations. One at.% is one defect for each 100 of the crystal's atoms. PBEsol, RPBE and LAK take the same structure, scaled to their own volume of the crystal. It's the cold, dilute limit, with no phonons, clusters or Kondo effect, and with no spin–orbit coupling unless that is named.", "our tests": "In our r²SCAN tests on about ten symmetric defects in six good metals, a denser mesh or a smearing of 0.04 eV changed the resistivity by at most 2%, and a cell of half the size by at most 4% (or 5% for one very weak scatterer). On 28 impurities' places, about twice as many fresh starts of the same kinds found nothing lower by more than about 0.01 eV, but other kinds of start often did. The functionals' spread is no bound on the error. Where H, B, C, N, O, F, P, S, Cl or Ar stands for a host atom, it was also searched from farther off that site. That found a lower form or pair at about one site in five, as their records say. Other guests had that search only in a few roomy hosts. About 600 of the searched sites also had a wider search in VASP, which led to a still lower form or pair at about 4% of them, so some of the rest probably have one too.", "lab check": "This method passed its lab check on elemental metals. The main method differed from the measured residual resistivities of 67 solutes and vacancies, in 12 elemental metals, by 30% on average, where our limit for passing is 35%. The 6 vacancies were off by a factor of 1.6 on average (5 too high), and the 12 solutes in cobalt by a factor of 1.6 on average (11 too low). The worst was a magnetic solute, too low by a factor of 4.9 in r²SCAN, but within a quarter in three other functionals. The main method differed from 6 less certain values, among them Ru's only two, by a factor of 2.3 on average. We found no measurement for Rh, Ir or a compound.", "host": {"formula": "RuSi", "structure": "CsCl type", "space group": "Pm-3m (221)", "a, b and c in r²SCAN, Å": [2.914, 2.914, 2.914]}, "defects": [{"defect": "Cu on the Si site", "the added resistivity in the dilute limit, in µΩ·cm per at.%, as a mean over directions": {"r²SCAN": 9.6, "PBEsol": 9.26, "RPBE": 8.59, "LAK": 9.62}, "the methods' range, as % of their mean": 11, "that resistivity from the small cell, in r²SCAN": {"relaxed": 14.7, "with the host's atoms left on their sites": 22.1}, "the relaxed defect, in r²SCAN": {"nearest atoms' distances from it, Å (and those of their sites in the perfect crystal)": ["8 Ru at 2.59 (2.52)", "6 Si at 2.85 (2.91)"], "largest move of a host atom, Å": 0.07, "swelling of the crystal at a fixed number of sites, Å³, from the stress": -1.2, "Bader charge, e": 0.2, "host atoms' median Bader charges, e": {"Si": 0.78, "Ru": -0.77}}, "search": {"starts": 1}, "doubts": ["Some of these results are doubtful; see the notes after them."], "notes_on_the_results": {"doubts": ["The small cell's value is 53% higher, so the large one's may not have converged."]}}, {"defect": "Cu on the Ru site", "the added resistivity in the dilute limit, in µΩ·cm per at.%, as a mean over directions": {"r²SCAN": 2.31, "PBEsol": 2.3, "RPBE": 2.36, "LAK": 2.27}, "the methods' range, as % of their mean": 4, "that resistivity from the small cell, in r²SCAN": {"relaxed": 2.45, "with the host's atoms left on their sites": 2.29}, "the relaxed defect, in r²SCAN": {"nearest atoms' distances from it, Å (and those of their sites in the perfect crystal)": ["8 Si at 2.50 (2.52)", "6 Ru at 2.92 (2.91)"], "largest move of a host atom, Å": 0.02, "swelling of the crystal at a fixed number of sites, Å³, from the stress": -0.2, "Bader charge, e": -0.03, "host atoms' median Bader charges, e": {"Si": 0.77, "Ru": -0.77}}, "search": {"starts": 1}}], "where it sits": {"about": "Each place's energy over the lowest one's, in eV, with any host atom that it replaces returned to the crystal. Vibrations are left out, and this doesn't say how much dissolves. The energies depend on the host's chemical potentials, and are given at the two outer bounds, where one of its own point defects costs nothing. A compound that forms a second phase first can stop an eV or more short of either. A functional is left out if those defects lack it, or if in it they would form by themselves. A place that is lowest at both bounds is lowest at any composition, and otherwise these don't settle it. From the small cell to the large one, the difference between the host's two chemical potentials moves in r²SCAN by about 0.8 eV at the bound that is rich in Ru and 0.3 eV at the bound that is rich in Si, so these energies may not have converged.", "at the bound that is rich in Ru": {"on the Si site": {"r²SCAN": 0.0, "PBEsol": 0.0, "RPBE": 0.0}}, "at the bound that is rich in Si": {"on the Ru site": {"r²SCAN": 0.0, "PBEsol": 0.0, "RPBE": 0.0}}, "halfway between those": {"on the Si site": {"r²SCAN": 0.0, "PBEsol": 0.0, "RPBE": 0.0}, "on the Ru site": {"r²SCAN": 0.28, "PBEsol": 0.34, "RPBE": 0.23}}}, "series": ["The resistivity of Cu in place of an atom in conductors for wiring", "The resistivity of foreign atoms on the Si site of RuSi (CsCl type)", "The resistivity of foreign atoms on the Ru site of RuSi (CsCl type)"], "structures, in r²SCAN": {"crystal": {"primitive vectors, Å": [[2.9138, 0.0, 0.0], [0.0, 2.9138, 0.0], [0.0, 0.0, 2.9138]], "atoms, Å": ["Si 1.4569 1.4569 1.4569", "Ru 0 0 0"], "supercell, in primitive vectors": [[3, 3, 3], [-3, 3, -3], [-3, -3, 3]]}, "Cu on the Si site": {"place in the crystal, Å": [1.457, 1.457, 1.457], "nearest atoms, from there": ["Cu 0 0 0", "Ru 1.495 -1.495 -1.495", "Ru 1.495 1.495 -1.495", "Ru 1.495 -1.495 1.495", "Ru -1.495 -1.495 -1.495", "Ru -1.495 -1.495 1.495", "Ru -1.495 1.495 -1.495", "Ru -1.495 1.495 1.495", "Ru 1.495 1.495 1.495", "Si 2.851 0 0", "Si -2.851 0 0", "Si 0 0 2.851", "Si 0 0 -2.851", "Si 0 2.851 0", "Si 0 -2.851 0", "Si 0 2.915 -2.915", "Si 0 -2.915 2.915", "Si 0 -2.915 -2.915", "Si 2.915 2.915 0", "Si 2.915 -2.915 0", "Si 2.915 0 2.915", "Si 2.915 0 -2.915", "Si -2.915 0 2.915", "Si -2.915 2.915 0", "Si 0 2.915 2.915", "Si -2.915 -2.915 0", "Si -2.915 0 -2.915"]}, "Cu on the Ru site": {"place in the crystal, Å": [0.0, 0.0, 0.0], "nearest atoms, from there": ["Cu 0 0 0", "Si 1.445 -1.445 -1.445", "Si -1.445 1.445 1.445", "Si 1.445 1.445 1.445", "Si 1.445 1.445 -1.445", "Si 1.445 -1.445 1.445", "Si -1.445 -1.445 -1.445", "Si -1.445 -1.445 1.445", "Si -1.445 1.445 -1.445", "Ru 2.918 0 0", "Ru -2.918 0 0", "Ru 0 0 2.918", "Ru 0 0 -2.918", "Ru 0 2.918 0", "Ru 0 -2.918 0", "Ru 0 2.912 -2.912", "Ru 0 -2.912 2.912", "Ru 0 -2.912 -2.912", "Ru 2.912 2.912 0", "Ru 2.912 -2.912 0", "Ru 2.912 0 2.912", "Ru 2.912 0 -2.912", "Ru -2.912 0 2.912", "Ru -2.912 2.912 0", "Ru 0 2.912 2.912", "Ru -2.912 -2.912 0", "Ru -2.912 0 -2.912"]}}, "run_times": ["r²SCAN relaxation of the perfect crystal in our DFT code (2 atoms): 6 s on 8 vCPUs (AMD EPYC).", "r²SCAN relaxations from several starts, without symmetry, in our DFT code, 2 runs (64 atoms): 389 to 509 s each on 16 vCPUs (AMD EPYC).", "r²SCAN search for lower electronic states in our DFT code, 2 runs (64 atoms): 235 to 521 s each on 16 vCPUs (AMD EPYC, Intel Xeon).", "PBEsol stresses of the perfect crystal, for its volume, in our DFT code (2 atoms): 8 s on 8 vCPUs (AMD EPYC).", "PBEsol search for lower electronic states in our DFT code, 2 runs (64 atoms): 132 to 208 s each on 16 vCPUs (Intel Xeon, Intel Xeon 6975P-C).", "RPBE stresses of the perfect crystal, for its volume, in our DFT code (2 atoms): 8 s on 8 vCPUs (AMD EPYC).", "RPBE search for lower electronic states in our DFT code, 2 runs (64 atoms): 153 to 163 s each on 16 vCPUs (Intel Xeon).", "r²SCAN relaxation in our DFT code, 2 runs (216 atoms): 153 to 198 s each on 16 vCPUs (Intel Xeon).", "r²SCAN residual resistivity in our DFT code, 6 runs (64 to 216 atoms): 74 to 742 s each on 16 vCPUs (AMD EPYC, Intel Xeon, Intel Xeon 6975P-C).", "PBEsol residual resistivity in our DFT code, 2 runs (216 atoms): 180 to 582 s each on 16 vCPUs (AMD EPYC, Intel Xeon).", "RPBE residual resistivity in our DFT code, 2 runs (216 atoms): 169 to 408 s each on 16 vCPUs (AMD EPYC).", "LAK stresses of the perfect crystal, for its volume, in our DFT code (2 atoms): 13 s on 8 vCPUs (AMD EPYC).", "LAK residual resistivity in our DFT code, 2 runs (216 atoms): 287 to 305 s each on 16 vCPUs (AMD EPYC).", "r²SCAN single point on the perfect supercell in our DFT code, 2 runs (64 to 216 atoms): 9 to 31 s each on 16 vCPUs (AMD EPYC).", "PBEsol single point on the perfect supercell in our DFT code (216 atoms): 29 s on 16 vCPUs (AMD EPYC).", "RPBE single point on the perfect supercell in our DFT code (216 atoms): 32 s on 16 vCPUs (AMD EPYC).", "r²SCAN stresses of the perfect crystal, for its volume, in our DFT code (2 atoms): 15 s on 8 vCPUs (AMD EPYC)."]}